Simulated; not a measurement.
{"formula": "Ag2RuF8", "space_group": "C2/m", "property": "lattice thermal conductivity", "of": {"temperature_K": 300}, "method": {"name": "the phonons' Boltzmann equation by relaxation times, with three-phonon and isotope scattering but none by electrons or spins, and wave-like tunnelling between branches, on forces from r²SCAN", "program": "The DFT code and phono3py 4.13, with our own scripts for the force constants", "known_error": "In our tests near 300 K, some in PBEsol, crystals that were too anharmonic for this method or had imaginary modes came out at 0.3 to 4 times the measured value."}, "notes": ["The crystal is taken as perfectly ordered, and any mixing of its elements on one kind of site, as in a solid solution, would usually lower the conductivity, and greatly if their masses differ widely.", "The forces are those of the antiferromagnetic state that was calculated, at 0 K. Heat that the spins carry is left out, and so is their scattering of phonons. That scattering would lower the lattice's part, above all where the spins are disordered. In r²SCAN the crystal has no gap, or one of under 0.1 eV. Heat that electrons carry, which is most of a good metal's, is left out, and so is their scattering of phonons. In our test, InAs, InSb and black phosphorus, whose calculated gaps are under 0.1 eV, came within 13% of their measured conductivities. Cu, TiC and θ-TaN came within 15% of the lattice's part in published calculations that have that scattering, but W was 4 times as high. Al was about 2 to 3.5 times as high as published even without it. TiN, HfN, TaC and NbC, which were checked for their high values, were 4 to 9 times as high as published lattice parts.", "An element's sites are numbered in the order in which the structure lists them.", "The supercells' electrons are smeared by 0.2 eV, which weakens any anomaly that comes from the Fermi surface.", "Wavevectors q are in the reciprocal axes of the conventional cell.", "The remaining notes are on the crystal's structure and ground state.", "Without a U, r²SCAN can turn an insulating oxide or halide with moments into a metal.", "r²SCAN can give a metal moments that are too large, or that the real one lacks, and can choose the wrong order."], "caution": "Some of these results are doubtful; see the notes after them.", "structure": {"cell": {"a": 9.942, "b": 7.578, "c": 4.384, "beta": 91.17}, "sites": [["Ag", "4i", 0.3758, 0, 0.2441], ["Ru", "2a", 0, 0, 0], ["F", "4i", 0.1488, 0, 0.271], ["F", "4i", 0.395, 0, 0.7448], ["F", "8j", 0.0859, 0.1765, 0.7785]], "relaxed_in": "r²SCAN", "starting_structure": "a calculated one from the Alexandria database"}, "values": {"conductivity_W_per_m_K": null}, "ground_state": {"method": "r²SCAN", "program": "dft", "energy_above_hull_meV_per_atom": 42, "magnetic_order": "antiferromagnetic", "kind_of_order_is_decided_in_this_method": false}, "notes_on_the_results": {"notes": ["The conductivity isn't settled, since the fitted force constants give imaginary phonons, among them a long sound wave of 4i cm⁻¹ at q = (0, 1/7, 0) (in the Brillouin zone of C2/m), with 42% of its kinetic energy on F (23% on F3 and 12% on F1), 40% on Ag and 18% on Ru, which may be the fit's error or a real instability.", "With the imaginary modes simply left out, phono3py gives 0.87 W/(m K) at 300 K, as a mean over directions, with principal values from 0.53 to 1.5. That is by relaxation times and tunnelling, and without four-phonon scattering. It may be far off, and counts as no value. In our test in DFT, five real crystals with modes of up to 110i cm⁻¹ came out at 0.3 to 1.9 times their measured conductivities.", "In its harmonic spectrum, by frozen waves, a mode at Γ or on the zone's boundary is too soft, beside the calculation's noise, to be sure of its frequency or that it's real.", "The remaining notes are on the crystal's structure and ground state.", "The magnetic order is undecided, since the lowest states are too close to rank with confidence.", "The ground state leaves out spin–orbit coupling, which is strong on Ru, and can change or remove the moments, and with them the order and any gap."]}, "run_times": {"this_property": ["Drawing of randomly displaced supercells: 3 s on 4 vCPUs (AMD EPYC).", "r²SCAN single point, 68 runs (spin-polarised): from 50 s (66 atoms, 24 k-points) to 9.3 min (88 atoms, 24 k-points) on 16 vCPUs, summing to 3.0 h.", "phono3py, harmonic phonons, after a fit of force constants to given forces (11 atoms, 770 q-points): 49 s on 16 vCPUs (AMD EPYC).", "phono3py, phonon Boltzmann transport by relaxation times with three-phonon scattering, after a fit of force constants to given forces (11 atoms, 770 q-points): 3.3 min on 16 vCPUs (AMD EPYC).", "Together these used 50 vCPU-hours."]}}